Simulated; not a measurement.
{"formula": "SnSi(PO4)2", "space_group": "C2/m", "property": "relaxed structure and formation energy", "method": {"name": "r²SCAN", "program": "dft", "known_error": "On oxides and halides in our tests, it missed measured formation enthalpies by 0.07 eV per atom and volumes by 1% on average. Its competing phases and elements may have used any of our builds. Put on one zero, their energies agreed within 0.13 meV per atom in nine of ten, but about one magnetic run in fifty ended in another state."}, "notes": ["The values with spin–orbit coupling rest on a further run, with no atom moved. All the others leave it out.", "The hull is built from a list of measured and predicted phases of these elements, in the same method. Most of those were relaxed by a learned potential and then loosely by DFT, which in a few left the potential's cell as it was.", "A label such as O1 counts that element's sites, in the structure's order.", "Our list of phases has no other structure of this formula, so none was compared.", "The gap in r²SCAN is typically 20 to 30% too narrow, by our tests."], "caution": "Some of these results are doubtful; see the notes after them.", "structure": {"cell": {"a": 7.768, "b": 4.988, "c": 7.259, "beta": 93.33}, "sites": [["Sn", "2a", 0, 0, 0], ["Si", "2c", 0, 0, 0.5], ["P", "4i", 0.3625, 0, 0.7018], ["O", "4i", 0.2191, 0, 0.5504], ["O", "4i", 0.3076, 0, 0.8981], ["O", "8j", 0.0237, 0.2477, 0.3245]], "relaxed_in": "r²SCAN", "before_relaxation": {"source": "a calculated one from the Alexandria database", "space_group": "C2/m", "cell": {"a": 7.895, "b": 5.024, "c": 7.342, "beta": 92.82}, "sites": [["Sn", "2a", 0, 0, 0], ["Si", "2c", 0, 0, 0.5], ["P", "4i", 0.3593, 0, 0.7025], ["O", "4i", 0.2164, 0, 0.5543], ["O", "4i", 0.3065, 0, 0.8994], ["O", "8j", 0.0277, 0.2474, 0.3248]]}}, "values": {"formation_energy_eV_per_atom": -2.324, "energy_above_hull_meV_per_atom": 48, "cohesive_energy_eV_per_atom": 5.44, "band_gap_eV": 4.75, "gap_is_direct": false, "least_direct_gap_eV": 4.81, "density_g_per_cm3": 3.98, "volume_Å3_per_atom": 11.7, "magnetic_order": "none", "formation_energy_with_spin_orbit_eV_per_atom": -2.32, "band_gap_with_spin_orbit_eV": 4.69, "least_direct_gap_with_spin_orbit_eV": 4.75, "dimensions_of_bonding": 3, "is_polar": false, "nearest_neighbours_Å": {"P–O": 1.51, "Si–O": 1.72, "Sn–O": 2.54}, "neighbours": {"Sn": "10 O (2 at 2.54, 4 at 2.66 and 4 at 2.98 Å)", "Si": "6 O (2 at 1.72 and 4 at 1.79 Å) [SiO₆ octahedron]", "P": "4 O (1 at 1.51, 1 at 1.52 and 2 at 1.56 Å)", "O1": "1 P at 1.52 Å and 1 Si at 1.72 Å (P–O–Si 146°)", "O2": "1 P at 1.51 Å and 3 Sn (1 at 2.54 and 2 at 2.98 Å)", "O3": "1 P at 1.56 Å, 1 Si at 1.79 Å (P–O–Si 137°) and 1 Sn at 2.66 Å"}, "shortest_distances_of_other_pairs_Å": {"Sn–Si": 3.63}, "lowest_mixture_of_other_formulas": [{"formula": "Si5O(PO4)6", "space_group": "R-3", "share_of_atoms": 0.5, "formation_energy_eV_per_atom": -2.603, "structure_is_from": "the Materials Project"}, {"formula": "Sn2P2O7", "space_group": "P-1", "share_of_atoms": 0.458, "formation_energy_eV_per_atom": -2.061, "structure_is_from": "the Materials Project"}, {"formula": "SiO2", "space_group": "P3_221", "share_of_atoms": 0.042, "formation_energy_eV_per_atom": -3.021, "structure_is_from": "the Materials Project"}], "energy_above_that_mixture_meV_per_atom": 48}, "notes_on_the_results": {"notes": ["A learned potential took the relaxation's first steps, and DFT finished it. Its relaxation looked for no distortion of lower symmetry, except any that an order of spins or orbitals brings. A separate calculation of its harmonic phonons, in the same method, gave an imaginary mode. That may mean that the crystal would distort at 0 K. These values are for the structure as given.", "Through its 10 O, Sn shares edges with 6 Sn, 2 Si and 4 P, and corners with 2 P. Through its 6 O, Si shares edges with 2 Sn, and corners with 6 P. Through its 4 O, P shares edges with 2 Sn, and corners with 1 Sn and 3 Si.", "The formation energy is relative to grey Sn, diamond Si, black P (measured enthalpies usually start from red P or else from white P, which lies higher) and O₂ molecules.", "No moments survive from a start with parallel spins.", "The band gap is indirect, from a point near k = (0.38, 0.49, −0.43) to the zone-boundary point k = (0.5, 0.5, 0). The least direct gap lies at the zone-boundary point k = (0.5, 0.5, 0). Here k is in the reciprocal axes of the conventional cell."]}, "run_times": {"relaxation_and_ground_state": ["The learned potential PET-MAD, first guess at the structure, which DFT may not use (12 atoms): 13 s on 4 vCPUs (Intel Xeon).", "r²SCAN single point, 2 runs (12 atoms): 7 s (48 k-points) and 12 s (75 k-points, spin-polarised) on 4 vCPUs (AMD EPYC).", "r²SCAN relaxation (12 atoms, 75 k-points, 7 steps): 14 s on 4 vCPUs (AMD EPYC).", "r²SCAN relaxation (12 atoms, 288 k-points, 2 steps): 8 s on 16 vCPUs (AMD EPYC).", "r²SCAN single point with band energies (12 atoms, 75 k-points, bands at 150 k-points): 10 s on 16 vCPUs (AMD EPYC).", "r²SCAN single point with band energies, 2 runs (12 atoms, 75 k-points): 8 s (bands at 15 k-points) and 9 s (bands at 46 k-points) on 4 vCPUs (AMD EPYC).", "r²SCAN+SOC single point with band energies (12 atoms, 48 k-points, bands at 12 k-points): 7 s on 16 vCPUs (AMD EPYC).", "Together these used 11 vCPU-minutes."]}}